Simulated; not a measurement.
{"formula": "Gd4O4(BO3)Cl", "space_group": "P2_1/c", "property": "magnetic ground state among collinear orders", "method": {"name": "r²SCAN", "program": "dft", "known_error": "On compounds whose moments are Gd's in our tests, it told rightly whether a magnet has a net moment or is an antiferromagnet in 74 of 88, and gave a net moment to 14 of the 68 antiferromagnets. Its competing phases and elements may have used any of our builds. Put on one zero, their energies agreed within 0.13 meV per atom in nine of ten, but about one magnetic run in fifty ended in another state."}, "notes": ["The moments are spins alone, and a site's is that within a sphere whose radius is about 0.4 of its atom's shortest bond.", "A label such as Gd1 counts that element's sites, in the structure's order.", "The gap in r²SCAN is typically 20 to 30% too narrow, by our tests."], "caution": "Some of these results are doubtful; see the notes after them.", "values": {"magnetic_order": "antiferromagnetic", "kind_of_order_is_decided_in_this_method": true, "net_moment_μB_per_formula_unit": 0.0, "site_moments_μB": {"Gd1": [6.85, -6.85], "Gd2": [6.86, -6.86], "Gd3": [6.84, -6.84], "Gd4": [6.84, -6.84]}, "list_of_orders": [{"order": "spins opposed in all of the Gd2–Gd4 pairs at 3.59 Å, all of the Gd2–Gd3 pairs at 3.60 Å, all of the Gd1–Gd2 pairs at 3.61 Å, none at 3.65 Å, all of the Gd3–Gd4 pairs at 3.79 Å, all of the Gd1–Gd4 pairs at 4.65 Å, all of the Gd3–Gd3 pairs at 5.67 Å, all of the Gd2–Gd4 pairs at 6.15 Å, all of the Gd1–Gd3 pairs at 6.32 Å and none at 6.35 Å", "energy_meV_per_magnetic_atom": -4.0}, {"order": "the ground state's order (spins opposed in all of the Gd2–Gd4 pairs at 3.59 Å, all of the Gd2–Gd3 pairs at 3.60 Å, all of the Gd1–Gd2 pairs at 3.61 Å, none at 3.65 Å, none of the Gd3–Gd4 pairs at 3.79 Å, none of the Gd1–Gd4 pairs at 4.65 Å, none of the Gd3–Gd3 pairs at 5.67 Å, none of the Gd2–Gd4 pairs at 6.15 Å, none of the Gd1–Gd3 pairs at 6.32 Å and all at 6.35 Å)", "energy_meV_per_magnetic_atom": -3.8}, {"order": "spins opposed in all of the Gd2–Gd4 pairs at 3.59 Å, all of the Gd2–Gd3 pairs at 3.60 Å, all of the Gd1–Gd2 pairs at 3.61 Å, all at 3.65 Å, all of the Gd3–Gd4 pairs at 3.79 Å, all of the Gd1–Gd4 pairs at 4.65 Å, all of the Gd3–Gd3 pairs at 5.67 Å, all of the Gd2–Gd4 pairs at 6.15 Å, all of the Gd1–Gd3 pairs at 6.32 Å and none at 6.35 Å", "energy_meV_per_magnetic_atom": -3.6}, {"order": "parallel spins", "energy_meV_per_magnetic_atom": 0}]}, "structure": {"cell": {"a": 8.747, "b": 8.135, "c": 12.479, "beta": 121.14}, "sites": [["Gd", "4e", 0.0745, 0.1376, 0.4212], ["Gd", "4e", 0.0807, 0.6176, 0.4122], ["Gd", "4e", 0.3002, 0.1262, 0.7811], ["Gd", "4e", 0.3187, 0.6143, 0.7807], ["B", "4e", 0.3679, 0.1302, 0.0867], ["O", "4e", 0.0403, 0.1224, 0.5969], ["O", "4e", 0.0694, 0.6225, 0.5922], ["O", "4e", 0.1769, 0.1169, 0.2811], ["O", "4e", 0.1924, 0.6369, 0.2757], ["O", "4e", 0.2785, 0.1144, 0.9585], ["O", "4e", 0.3847, 0.2155, 0.6359], ["O", "4e", 0.4283, 0.5059, 0.6615], ["Cl", "4e", 0.3836, 0.6441, 0.0348]], "relaxed_in": "r²SCAN", "starting_structure": "a calculated one from the Materials Project"}, "ground_state": {"method": "r²SCAN", "program": "dft", "energy_above_hull_meV_per_atom": 0}, "notes_on_the_results": {"notes": ["By their coarse meshes of k-points, the list's energies can be several meV off.", "Spins are opposed in all of the Gd2–Gd4 pairs at 3.59 Å and in all of the Gd2–Gd3 pairs at 3.60 Å. The spins form alternating (010) layers, 2.0 Å apart. The pairs that Cl bridges at over 140° are Gd–Cl–Gd at 6.15 Å (166°) and 6.32 Å (163°), all parallel.", "This is the lowest state found from 70 collinear starts. The list's distances and energies, per Gd, are from rougher runs with fewer k-points, on the structure relaxed from parallel spins. With the full k-points, and relaxed only where that promised a gain, this state lies 3.8 meV per Gd below parallel spins. Relaxing this order promised next to no gain, so its structure is the one to which the parallel start relaxed. The order that is lowest in the list has no final run to set against this one, so the pattern of the opposed spins is in doubt. The list leaves out further states, from −3.4 up."]}}